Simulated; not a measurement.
{"formula": "B8S16", "space_group": "P2_1/c", "property": "relaxed structure and formation energy", "method": {"name": "r²SCAN+rVV10", "program": "dft", "known_error": "On crystals of molecules or chains in our tests, it missed measured formation enthalpies by 0.07 eV per atom and volumes by 3% on average. Its competing phases and elements may have used any of our builds. Put on one zero, their energies agreed within 0.13 meV per atom in nine of ten, but about one magnetic run in fifty ended in another state."}, "notes": ["A learned potential took the relaxation's first steps, and DFT finished it. No distortion of lower symmetry was looked for, except any that an order of spins or orbitals brings, so the crystal may be unstable against one.", "The hull is built from a list of measured and predicted phases of these elements, in the same method. Most of those were relaxed by a learned potential and then loosely by DFT, which in a few left the potential's cell as it was.", "The cohesive energy is relative to free atoms, and not to free molecules.", "A label such as B1 counts that element's sites, in the structure's order.", "A real form can lie above another if it is made at high pressure or temperature. DFT can also misrank two forms, as r²SCAN puts rutile above anatase, and hcp Co above bcc.", "In a crystal of molecules, the gap in r²SCAN+rVV10 was typically 35 to 45% narrower than by G₀W₀ in our tests."], "values": {"formation_energy_eV_per_atom": -0.437, "energy_above_hull_meV_per_atom": 12, "cohesive_energy_eV_per_atom": 4.59, "band_gap_eV": 2.66, "gap_is_direct": false, "least_direct_gap_eV": 2.8, "density_g_per_cm3": 2.0, "volume_Å3_per_atom": 20.77, "magnetic_order": "none", "dimensions_of_bonding": 0, "is_polar": false, "nearest_neighbours_Å": {"B–S": 1.8}, "neighbours": {"B1, B2, B3 and B4": "3 S at 1.80 to 1.82 Å", "S1, S2, S3 and S7": "2 B at 1.81 to 1.82 Å (99 to 112° apart)", "S4, S5, S6 and S8": "1 B at 1.80 Å and 1 S at 2.06 to 2.07 Å (B–S–S 101°)"}, "lowest_mixture_of_other_formulas": [{"formula": "B2S3", "space_group": "P2_1/c", "share_of_atoms": 0.833, "formation_energy_eV_per_atom": -0.479, "structure_is_from": "Alexandria"}, {"formula": "S", "share_of_atoms": 0.167}], "energy_above_that_mixture_meV_per_atom": -37}, "measured": ["Measured at an unlisted temperature: a = 12.091 Å, b = 4.063 Å, c = 21.870 Å and β = 107.64° (Angewandte Chemie (German Edition) 92, 479, 1980; COD 1511701). The relaxed volume is 2.6% smaller. In the measured cell, the relaxed fractional coordinates put every atom within 0.10 Å of its measured place.", "Measured on BS2 (phase not stated): density 1.96 g/cm³.", "Measured on BS2 (phase not stated): density 1.55 g/cm³ (298 K).", "Measured: volume 21.33 Å³/atom (diffraction)."], "structure": {"cell": {"a": 12.084, "b": 3.987, "c": 21.712, "beta": 107.67}, "sites": [["B", "4e", 0.0876, 0.1184, 0.3644], ["B", "4e", 0.1716, 0.6436, 0.1615], ["B", "4e", 0.2779, 0.1888, 0.9636], ["B", "4e", 0.3159, 0.6227, 0.595], ["S", "4e", 0.0535, 0.5144, 0.1915], ["S", "4e", 0.1214, 0.1965, 0.9439], ["S", "4e", 0.1625, 0.6703, 0.5843], ["S", "4e", 0.2028, 0.009, 0.3318], ["S", "4e", 0.3113, 0.5652, 0.2192], ["S", "4e", 0.3461, 0.1586, 0.406], ["S", "4e", 0.3837, 0.0538, 0.0384], ["S", "4e", 0.4203, 0.7591, 0.6692]], "relaxed_in": "r²SCAN+rVV10", "before_relaxation": {"source": "a measured one from the Crystallography Open Database", "space_group": "P2_1/c", "cell": {"a": 12.091, "b": 4.063, "c": 21.87, "beta": 107.64}, "sites": [["B", "4e", 0.0871, 0.1289, 0.3649], ["B", "4e", 0.1722, 0.6614, 0.1611], ["B", "4e", 0.2774, 0.1908, 0.964], ["B", "4e", 0.3157, 0.6103, 0.5953], ["S", "4e", 0.0542, 0.5317, 0.1909], ["S", "4e", 0.1209, 0.1935, 0.9442], ["S", "4e", 0.1622, 0.6582, 0.5842], ["S", "4e", 0.202, 0.0204, 0.3327], ["S", "4e", 0.3113, 0.5892, 0.2185], ["S", "4e", 0.3454, 0.1573, 0.4073], ["S", "4e", 0.383, 0.0618, 0.0385], ["S", "4e", 0.4198, 0.7401, 0.6686]]}}, "notes_on_the_results": {"notes": ["Through its 3 S, each B shares corners with 2 B (B–S–B 99 to 112°).", "The strongest bonds, judged by their lengths, form separate B₈S₁₆ groups, and the shortest contact between those is S–S at 3.49 Å.", "The formation energy is relative to α-rhombohedral B and orthorhombic S₈.", "The crystal lies 12 meV per atom above another structure of this formula, in space group P2_1/c too, whose strongest bonds, judged by their lengths, form chains. That structure has a formation energy of −0.449 eV per atom and 20.4 Å³ per atom, and is listed with 24 atoms in its primitive cell. On its own mesh of k-points, that structure's gap is 2.6 eV in r²SCAN+rVV10.", "The relaxed crystal is itself among the listed phases, one from the Materials Project, and the Materials Project or the COD lists a sample in its space group.", "No moments survive from a start with parallel spins.", "The band gap is indirect, from a point near k = (0.33, 0.17, 0.17) to the zone-boundary point k = (0.5, 0.5, −0.5). The least direct gap lies at a point near k = (0.39, 0.31, 0.03). Here k is in the reciprocal axes of the conventional cell."]}, "run_times": {"relaxation_and_ground_state": ["The learned potential PET-MAD, first guess at the structure, which DFT may not use (48 atoms): 14 s on 4 vCPUs (Intel Xeon).", "r²SCAN+rVV10 single point (48 atoms, 10 k-points, spin-polarised): 43 s on 4 vCPUs (AMD EPYC 9R45).", "r²SCAN+rVV10 relaxation, 2 runs (48 atoms): 64 s (12 k-points, 3 steps) and 4.5 min (10 k-points, 9 steps) on 4 vCPUs.", "r²SCAN+rVV10 relaxation (48 atoms, 36 k-points, 2 steps): 15 s on 16 vCPUs (AMD EPYC).", "r²SCAN+rVV10 single point with band energies, 3 runs (48 atoms, 12 k-points): from 19 s (bands at 30 k-points) to 42 s (bands at 56 k-points) on 16 vCPUs, summing to 90 s.", "Together these used 54 vCPU-minutes."]}}